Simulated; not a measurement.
{"series": "dissociative adsorption, as the face changes (reaction: CBr₄(g) → CBr₃* + Br*; crystal: AlN; cover of the other sites: none)", "what_changes": "the face", "about": "These values are gathered from the members' own records, and the series may have further members that aren't given here. A pair of members is compared in the methods that have both. The methods disagree on it if two put it in opposite orders, each by more than any stated margin, and it's otherwise too close to tell if one is within that margin. Signs are counted likewise. A percentage is null where the mean size is within the margin. Agreement between methods doesn't show that they're right.", "quantities": [{"quantity": "the adsorption energy, in eV", "methods_and_checks": ["Plane-wave PAW DFT on slabs in VASP 6.6.1, with no zero-point terms. A learned potential proposed the structures, r²SCAN+rVV10 converged them, and any other method is a single point on those. This sort of step missed our check against measurements. Against 3 measured activation energies of hydrides' and HCl's sticking on Si(001) and Ge(001), with zero-point terms added and the lowest of our mechanisms for each, r²SCAN+rVV10 was off by 0.33 eV on average (98% of their mean size), and too low in each. On the same structures the error was 0.26 eV (77%) in HSE06-D3(BJ), 0.21 eV (62%) in rev-vdW-DF2, 0.19 eV (57%) in RPBE. An apparent activation energy of sticking is only a rough measure of the saddle's energy from the gas. These checks, and any counts of repeated searches, are from calculations in our DFT code, another code. On our DFT code's structures for 81 cases, VASP's barriers and energies differed from that code's by a mean 0.016 eV in r²SCAN+rVV10 (1.4% of their mean size), by 0.009 eV or less in HSE06-D3(BJ) and RPBE (under 1%), and by 0.031 eV in rev-vdW-DF2 (3%). In the 38 quickest of 64 cases that were repeated whole, r²SCAN+rVV10's values differed by a median 0.013 eV (1%). But three of those searches ended with another path or site, and had values up to fourfold, or 1.5 eV, apart. RPBE has no dispersion term, so can put a state that dispersion binds, as it does a large adsorbed molecule, far too high. The methods' agreement is therefore also counted without it."], "members": [{"member": "(10-10), at two bonded surface atoms (bare Al and bare N)", "note": "Its own record lists a doubt.", "r²SCAN+rVV10": -1.31, "HSE06-D3(BJ)": -1.42, "rev-vdW-DF2": -1.31, "RPBE": -0.3}, {"member": "(11-20), at two bonded surface atoms (bare Al and bare N)", "r²SCAN+rVV10": -1.1, "HSE06-D3(BJ)": -1.24, "rev-vdW-DF2": -1.07, "RPBE": 0.08}], "agreement": {"margin": 0.03, "all methods but RPBE": {"on_each_member's_sign": {"agree": 2, "disagree": 0}, "on_each_pair's_order": {"agree": 1, "disagree": 0}}, "all methods": {"on_each_member's_sign": {"agree": 1, "disagree": 1}, "on_each_pair's_order": {"agree": 1, "disagree": 0}}, "HSE06-D3(BJ) against r²SCAN+rVV10": {"on_each_member's_sign": {"agree": 2, "disagree": 0}, "on_each_pair's_order": {"agree": 1, "disagree": 0}, "mean_difference": -0.125, "mean_absolute_difference_as_percent_of_the_mean_size": 10.4, "mean_absolute_difference_in_changes_between_members_as_percent_of_their_mean_size": 14.3}, "rev-vdW-DF2 against r²SCAN+rVV10": {"on_each_member's_sign": {"agree": 2, "disagree": 0}, "on_each_pair's_order": {"agree": 1, "disagree": 0}, "mean_difference": 0.015, "mean_absolute_difference_as_percent_of_the_mean_size": 1.2, "mean_absolute_difference_in_changes_between_members_as_percent_of_their_mean_size": 14.3}, "RPBE against r²SCAN+rVV10": {"on_each_member's_sign": {"agree": 1, "disagree": 1}, "on_each_pair's_order": {"agree": 1, "disagree": 0}, "mean_difference": 1.1, "mean_absolute_difference_as_percent_of_the_mean_size": 90.9, "mean_absolute_difference_in_changes_between_members_as_percent_of_their_mean_size": 81.0}}}]}